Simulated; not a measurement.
{"formula": "BaSr7Mn2Ti6O24", "space_group": "Amm2", "property": "refractive index and optical absorption", "method": {"name": "r²SCAN+U by independent particles, moved to HSE06's gap, without excitons, local fields, phonons or spin–orbit coupling", "program": "dft", "known_error": "We have no test on magnets, and in our tests on 54 other crystals with direct gaps over 1.2 eV, it missed the refractive index measured below the gap by 3% on average."}, "notes": ["In a magnet one shift for all transitions is crude, and those within an ion's own shell, which colour many such crystals, are missing.", "The onsets share the error of HSE06's gap. In our tests on 44 magnetic insulators of 3d metals, HSE06 missed the measured gap, mostly an edge of absorption, by 0.7 eV on average, and was usually too wide.", "The remaining notes are on the crystal's structure and ground state.", "In our tests on oxides, the gap in r²SCAN with a U missed measured ones by 0.5 eV on average, and was about as often too wide as too narrow.", "r²SCAN+U can choose the wrong magnetic order, or give one to a crystal that really has none."], "structure": {"cell": {"a": 7.797, "b": 11.012, "c": 11.011}, "sites": [["Ba", "2a", 0, 0, 0.0005], ["Sr", "2a", 0, 0, 0.495], ["Sr", "2b", 0.5, 0, 0.0014], ["Sr", "2b", 0.5, 0, 0.4947], ["Sr", "4d", 0, 0.2466, 0.2474], ["Sr", "4e", 0.5, 0.2469, 0.2473], ["Mn", "4c", 0.2516, 0, 0.2486], ["Ti", "4c", 0.2512, 0, 0.7465], ["Ti", "8f", 0.2512, 0.2482, 0.4969], ["O", "2a", 0, 0, 0.2535], ["O", "2a", 0, 0, 0.7459], ["O", "2b", 0.5, 0, 0.2486], ["O", "2b", 0.5, 0, 0.7459], ["O", "4d", 0, 0.2468, 0.4973], ["O", "4e", 0.5, 0.2486, 0.4991], ["O", "8f", 0.252, 0.1222, 0.3715], ["O", "8f", 0.2502, 0.1249, 0.6221], ["O", "8f", 0.2529, 0.1242, 0.1275], ["O", "8f", 0.254, 0.1271, 0.8722]], "relaxed_in": "r²SCAN+U (U = 1.7 eV on Mn and 1.4 eV on Ti)", "starting_structure": "a calculated one from the Materials Project"}, "values": {"refractive_index_at_long_wavelengths": 2.29, "electronic_permittivity": 5.25, "refractive_index_at_589_nm": 2.42, "refractive_index_at_589_nm_by_polarisation": {"along a": 2.46, "along b": 2.4, "along c": 2.39}, "birefringence_at_long_wavelengths": 0.03, "birefringence_at_589_nm": 0.07, "abbe_number": null, "onset_of_direct_absorption_at_1_per_μm_eV": 2.65, "onset_above_band_gap_eV": 0.42, "onset_of_direct_absorption_at_10_per_μm_eV": 3.64, "direct_absorption_at_589_nm_per_μm": 0, "efficiency_of_an_ideal_solar_cell_0.5_μm_thick_by_direct_absorption_percent": 8.0}, "ground_state": {"method": "r²SCAN+U", "program": "dft", "energy_above_hull_meV_per_atom": 15, "magnetic_order": "antiferromagnetic"}, "notes_on_the_results": {"notes": ["Every transition is moved up by 1.06 eV, which makes the least direct gap 2.23 eV, as in HSE06. That is also its band gap. The calculated cell, of 80 atoms, is nearly 16 copies of a smaller one, whose bands it folds together, so the least direct gap here may be an indirect gap of that smaller cell.", "The transition across r²SCAN+U's least direct gap is forbidden or nearly so: its Kane energy 2|p|²/m is under 0.01 eV. The first transition at that point whose mean Kane energy is 1 eV or more lies 0.85 eV higher.", "Direct absorption that is under 1 per μm, but can still matter in a thick piece, begins at the least direct gap of 2.23 eV.", "Some polarisation reaches 1 per μm at 2.61 eV, and at 3.00 eV all of them do, a spread of 0.39 eV. By axis, it is first reached at 2.61 eV along a, 3.00 eV along b and 3.00 eV along c.", "Up to 9 eV, the mean ε₂, smoothed by 0.1 eV, has peaks of 1.2 at 3.2 eV and 8.0 at 5.8 eV.", "The mean index rises by 0.1440 from 656 to 486 nm, for an Abbe number of 9.9, which doesn't count, since the crystal absorbs at or near those wavelengths.", "Sunlight (AM1.5G) offers 10.1 mA/cm² above the band gap of 2.23 eV, of which a film 500 nm thick on a mirror, with no reflection at its front, absorbs 4.5. With only the radiative loss of a perfect absorber with that gap, a film's efficiency would be 8.0%."]}, "run_times": {"this_property": ["HSE06 single point with band energies (80 atoms, 8 k-points, bands at 2 k-points, spin-polarised): 2.6 min on 32 vCPUs (AMD EPYC).", "r²SCAN+U single point with independent-particle optics (80 atoms, 54 k-points, 700 bands, k·p interpolation between the k-points, spin-polarised): 18 min on 16 vCPUs (AMD EPYC).", "r²SCAN+U single point with independent-particle optics (80 atoms, 54 k-points, 1 k-point for the optics, 258 empty bands, spin-polarised): 13 min on 16 vCPUs (AMD EPYC).", "Together these used 9.4 vCPU-hours."]}}